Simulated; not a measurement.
{"formula": "RbGeI3", "space_group": "P2_12_12_1", "property": "effective masses", "method": {"name": "r²SCAN+rVV10 without spin–orbit coupling or phonons, as the bare bands' conductivity masses, averaged over each edge's carriers at 300 K", "program": "The DFT code and BoltzTraP2 26.3.1", "known_error": "In our tests against HSE06 with spin–orbit coupling, r²SCAN's mean masses were 8% off for the electrons of 12 semiconductors and 13% off for the holes of nine, which were mostly too light."}, "notes": ["A carrier's mass is the harmonic mean over directions.", "The distance to the next band is the least at one k-point, among the states within 0.1 eV of the edge.", "Spin–orbit coupling on its heavy atoms can change the masses markedly.", "Coordinates of k are in the reciprocal axes of the conventional cell.", "The remaining notes are on the crystal's structure and ground state.", "The gap of a halide in r²SCAN+rVV10 is typically 25 to 35% too narrow, by our tests.", "With spin–orbit coupling a gap in r²SCAN+rVV10 is usually too narrow, so it needn't be nearer the real one than the gap without."], "caution": "The crystal's structure or ground state is in some doubt; see the notes after the results.", "values": {"electron_mass_mₑ": 0.54, "electron_masses_by_direction_mₑ": {"along a": 0.22, "along b": 1.1, "along c": 40}, "electron_density_of_states_mass_mₑ": 1.6, "effective_density_of_conduction_states_at_300_K_per_cm3": 5.3e+19, "conduction_bottom_at": "zone-boundary point k = (0, 0.5, 0)", "distance_to_the_next_conduction_band_eV": 0.0, "hole_mass_mₑ": 1.1, "hole_masses_by_direction_mₑ": {"along a": 0.88, "along b": 1.1, "along c": 1.4}, "hole_density_of_states_mass_mₑ": 1.6, "effective_density_of_valence_states_at_300_K_per_cm3": 5.1e+19, "valence_top_at": "near k = (0.17, 0, 0)", "distance_to_the_next_valence_band_eV": 0.0}, "structure": {"cell": {"a": 4.482, "b": 10.151, "c": 16.785}, "sites": [["Rb", "4a", 0.0046, 0.1717, 0.3295], ["Ge", "4a", 0.0304, 0.4088, 0.9383], ["I", "4a", 0.0081, 0.7751, 0.3874], ["I", "4a", 0.0068, 0.5412, 0.7899], ["I", "4a", 0.0119, 0.417, 0.5014]], "relaxed_in": "r²SCAN+rVV10", "starting_structure": "a calculated one from the Materials Project"}, "ground_state": {"method": "r²SCAN+rVV10", "program": "dft", "energy_above_hull_meV_per_atom": 0, "magnetic_order": "none"}, "notes_on_the_results": {"notes": ["Two bands meet at the conduction bottom, to within 5 meV.", "The remaining notes are on the crystal's structure and ground state.", "The ground state's band edges weren't searched for again with spin–orbit coupling, so its gap with that may be too wide."]}, "run_times": {"this_property": ["r²SCAN+rVV10 single point with band energies, 6 runs (20 atoms, 16 k-points): from 19 s (bands at 22 k-points) to 2.7 min (bands at 320 k-points) on 16 vCPUs (AMD EPYC), summing to 12 min.", "r²SCAN+rVV10 single point with band energies (20 atoms, 16 k-points, bands at 2 k-points): 26 s on 4 vCPUs (AMD EPYC).", "BoltzTraP2, band interpolation and Boltzmann transport (20 atoms, 8 bands, 618 irreducible k-points): 7 s on 4 vCPUs (AMD EPYC).", "Together these used 3.2 vCPU-hours."]}}